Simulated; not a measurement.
{"formula": "RbH", "space_group": "Fm-3m", "property": "relaxed structure and ground state", "method": {"name": "PBEsol", "program": "dft", "in_general": "The crystal is relaxed with density functional theory in a plane-wave PAW code, using PBEsol, a GGA functional, with spin. DFT starts from a learned potential's guess (PET-MAD or PET-OMat) where that lies near the starting structure, and from the starting structure too where the guess goes far. A few collinear magnetic orders are tried wherever a moment survives, and the relaxation keeps the starting symmetry unless such an order lowers it. All this is at 0 K, for perfectly ordered crystals, without zero-point energy, spin–orbit coupling, a Hubbard U or long-range dispersion forces."}, "structure": {"cell": {"a": 5.927}, "sites": [["Rb", "4a", 0, 0, 0], ["H", "4b", 0.5, 0.5, 0.5]], "relaxed_in": "PBEsol", "starting_structure": "a measured one, of the deuterated compound, from the Crystallography Open Database", "before_relaxation": {"space_group": "Fm-3m", "cell": {"a": 6.026}, "sites": [["Rb", "4a", 0, 0, 0], ["H", "4b", 0.5, 0.5, 0.5]]}}, "values": {"volume_Å3_per_atom": 26.02, "density_g_per_cm3": 2.76, "formation_energy_eV_per_atom": -0.185, "band_gap_eV": 2.69, "least_direct_gap_eV": 2.69, "magnetic_order": "none"}, "measured": ["Measured at 298 K: a = 6.026 Å (Fahlquist et al., Journal of the American Chemical Society, 2011; COD 4106785). That crystal had deuterium in place of hydrogen. The relaxed volume is 4.8% smaller."], "notes_on_the_results": {"notes": ["Relaxed RbH: space group Fm-3m, 2 atoms in the primitive cell, 26.02 Å³ per atom, 2.76 g/cm³", "Neighbours: Rb has 6 H at 2.96 Å [RbH₆ octahedron]. H has 6 Rb at 2.96 Å.", "Formation energy: −0.185 eV per atom, from bcc Rb (space group Im-3m) and H₂ molecules.", "Magnetism: no moments survive from a start with parallel spins.", "Band gap (PBEsol): 2.69 eV, direct, at L."]}, "run_times": {"this_calculation": ["PBEsol single point (2 atoms, 6×6×6 k-mesh, spin-polarised): 4 s on 4 vCPUs (Intel Xeon).", "PBEsol relaxation, 2 runs (2 atoms): 3 s (9×9×9 k-mesh, 2 steps) and 4 s (6×6×6 k-mesh, 5 steps) on 4 vCPUs (Intel Xeon).", "PBEsol single point with band energies, 2 runs (2 atoms, 6×6×6 k-mesh): 3 s (bands at 47 k-points) and 3 s (bands at 3 k-points) on 4 vCPUs (Intel Xeon).", "Together these used 68 vCPU-seconds."]}}